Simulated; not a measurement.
{"formula": "Ti2InC", "space_group": "P6_3/mmc", "property": "relaxed structure and ground state", "method": {"name": "vdW-DF2", "program": "VASP 6.6.1", "in_general": "The crystal is relaxed with density functional theory in VASP, a plane-wave PAW code, using vdW-DF2, a nonlocal van der Waals functional, with spin. DFT starts from a learned potential's guess (PET-MAD or PET-OMat) where that lies near the starting structure, and from the starting structure too where the guess goes far. A few collinear magnetic orders are tried wherever a moment survives, and the relaxation keeps the starting symmetry unless such an order lowers it. All this is at 0 K, for perfectly ordered crystals, without zero-point energy, spin–orbit coupling or a Hubbard U. VASP gives the energies, forces and stresses, and our own optimiser moves the atoms and the cell, with the stress corrected for the finite cutoff."}, "structure": {"cell": {"a": 3.211, "c": 14.411}, "sites": [["Ti", "4f", "1/3", "2/3", 0.5776], ["In", "2c", "1/3", "2/3", 0.25], ["C", "2a", 0, 0, 0]], "relaxed_in": "vdW-DF2", "starting_structure": "a calculated one from the Materials Project", "before_relaxation": {"space_group": "P6_3/mmc", "cell": {"a": 3.136, "c": 14.131}, "sites": [["Ti", "4f", "1/3", "2/3", 0.5788], ["In", "2c", "1/3", "2/3", 0.25], ["C", "2a", 0, 0, 0]]}}, "values": {"volume_Å3_per_atom": 16.09, "density_g_per_cm3": 5.74, "formation_energy_eV_per_atom": -0.541, "band_gap_eV": 0.0, "magnetic_order": "none"}, "notes_on_the_results": {"notes": ["Relaxed Ti₂InC: space group P6_3/mmc, 8 atoms in the primitive cell, 16.09 Å³ per atom, 5.74 g/cm³", "Neighbours: Ti has 3 C at 2.17 Å, 9 Ti (3 at 2.91 and 6 at 3.21 Å) and 3 In at 3.10 Å. In has 6 Ti at 3.10 Å and 6 In at 3.21 Å [anticuboctahedron]. C has 6 Ti at 2.17 Å [CTi₆ octahedron, angles 84 to 96°].", "Formation energy: −0.541 eV per atom, from hcp Ti (space group P6_3/mmc), tetragonal In (space group I4/mmm) and graphite (space group P6_3/mmc).", "Magnetism: no moments. No lower state came from starting with parallel spins.", "Band gap (vdW-DF2): none, so it is a metal. The density of states at the Fermi level, averaged over about 0.1 eV, is 0.34 per eV per atom."]}, "run_times": {"this_calculation": ["VASP, vdW-DF2 single point, 4 runs (8 atoms): from 49 s (72 k-points, spin-polarised, light settings) to 71 s (432 k-points) on 16 vCPUs, summing to 3.8 min.", "The learned potential PET-OMat, finite-difference Hessian to precondition DFT's relaxation (8 atoms): 10 s on 4 vCPUs (AMD EPYC).", "VASP, vdW-DF2 relaxation (8 atoms, 162 k-points, 4 steps): 4.1 min on 16 vCPUs (Intel Xeon).", "VASP, vdW-DF2 single point with band energies (8 atoms, 432 k-points, bands at 96 k-points): 2.8 min on 16 vCPUs (AMD EPYC).", "Together these used 2.9 vCPU-hours."]}}